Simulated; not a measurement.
{"material": "amorphous Hf₉₂Ta₈ oxide", "family": "amorphous high-κ oxides", "design": {"base": "Hf", "second": "Ta", "second_percent": 8, "third": null, "third_percent": 0, "fourth": null, "fourth_percent": 0, "nitrogen": 0}, "nominal_atomic_percent": {"Hf": 30.26, "O": 67.11, "Ta": 2.63}, "method": "One cell of this glass, which learned potentials quenched from the melt and DFT then relaxed. One cell's values scatter about the glass's. Springs kept the hot anions from pairing. So fast a quench leaves more disorder than a real glass has, and the composition may really crystallise or unmix. VASP then calculated the cells in r²SCAN+rVV10 at one k-point, without spin. A cell counts as relaxed if no force is over 0.15 eV/Å. A learned potential proposes how the ions follow a strain or a field, and directions in which it slides are pinned. That can leave one cell's modulus a fifth too high. The moduli are Voigt's averages, an upper bound. Neighbours are counted within 1.32 times the cation's usual distance to its three nearest anions, and their means are over the cations. The mean bond length averages each kind of bond's median. The formation energy is from the elements' crystals and molecules, whose runs had their own cutoff and k-meshes, with no correction. The electrons' responses are plain r²SCAN's. The spectrum is of independent electrons on a finer mesh, with the empty bands raised by HSE06's shift. Tauc's line is fitted where α is 30,000 to 200,000 per cm, and no gap is given where it ends well below the cells' lowest transitions. The index is at 633 nm, from ε∞ in a finite field, with that spectrum's dispersion.", "check_against_measurements": {"summary": "Against measurements on dense films and bulk glasses of oxides and oxynitrides, this method's mean error, and its root-mean-square error in a change, were: density 1% low and 5% (45 cases); Young's modulus 18% low and 21% (29 cases); index 1% high and 3% (34 cases); dielectric constant κ 3% low and 37% (76 cases); Tauc gap 13% low and 23% (31 cases, and 1 with no value). Over amorphous materials of all sorts, they were 1% high and 2% for 50 bond lengths, and 1% high and 13% for 53 coordination numbers. No formation energy or thermal conductivity was compared.", "properties": {"density": {"bar": "met", "least_change_taken_as_resolved": "12%"}, "Young's modulus": {"bar": "missed, with an error in a change of 21% (23% among films), against a bar of 11% and 64% for predicting no change", "least_change_taken_as_resolved": "26%"}, "refractive index": {"bar": "missed, with an error in a change of 4.1% among films, against a bar of 3.5% and 19% for predicting no change", "least_change_taken_as_resolved": "7%"}, "dielectric constant κ": {"bar": "missed, with an error in a change of 37% (45% among films), against a bar of 15% and 90% for predicting no change", "least_change_taken_as_resolved": "57%"}, "Tauc gap": {"bar": "missed, with an error in a change of 23%, against a bar of 9% and 39% for predicting no change", "least_change_taken_as_resolved": "26%"}, "mean bond length": {"bar": "missed, with an error in a change of 2.7% among films, against a bar of 2% and 22% for predicting no change", "least_change_taken_as_resolved": "4%"}, "mean coordination number": {"bar": "missed, with an error in a change of 13% (15% among films), against a bar of 10% and 69% for predicting no change", "least_change_taken_as_resolved": "17%"}}}, "atoms_in_the_cell": {"Hf": 31, "O": 67, "Ta": 2}, "density_g_per_cm3": 9.85, "youngs_modulus_gpa": 174.46, "mean_coordination": 6.515, "mean_bond_length_angstrom": 2.105, "formation_energy_ev_per_atom": -3.707, "static_dielectric_constant": 20.519, "refractive_index": 2.147, "tauc_gap_ev": 5.009, "bulk_modulus_gpa": 167.269, "shear_modulus_gpa": 65.776, "electronic_dielectric_constant": 4.471, "hse06_gap_between_levels_at_gamma_ev": 5.126, "failures": [], "structure_from_the_learned_potential": {"cubic_cell_side_angstrom": 10.582, "positions_angstrom": {"Hf": [[1.285, 4.795, 6.205], [5.71, 4.727, 0.294], [1.955, 7.606, 5.178], [1.903, 9.887, 2.811], [3.984, 6.298, 7.803], [6.748, 10.576, 4.406], [9.951, 1.789, 1.05], [9.477, 6.148, 4.253], [1.601, 6.834, 1.601], [4.853, 7.931, 2.425], [3.439, 1.812, 5.711], [9.349, 9.479, 2.718], [8.461, 6.331, 1.085], [7.082, 0.259, 0.45], [7.275, 10.575, 7.648], [8.599, 7.166, 7.81], [0.092, 9.491, 9.814], [2.383, 3.57, 0.927], [8.202, 3.379, 9.067], [0.65, 1.959, 8.582], [6.043, 7.588, 5.697], [6.052, 7.786, 9.825], [5.797, 3.823, 6.619], [4.16, 2.481, 8.922], [3.132, 9.619, 7.803], [0.533, 5.742, 9.167], [7.451, 3.313, 2.893], [3.755, 9.968, 0.253], [10.289, 9.953, 6.069], [8.755, 2.79, 5.811], [0.597, 2.227, 3.942]], "O": [[0.525, 0.863, 10.328], [10.043, 3.128, 10.085], [0.034, 0.003, 8.086], [3.413, 2.932, 2.729], [2.65, 0.732, 1.356], [9.111, 10.135, 0.556], [0.904, 4.013, 7.96], [7.96, 2.09, 1.17], [8.043, 7.358, 9.932], [5.11, 6.426, 3.878], [5.195, 1.002, 0.944], [3.829, 7.931, 6.319], [4.935, 6.011, 9.57], [8.721, 9.225, 7.258], [3.015, 5.34, 2.237], [6.788, 9.656, 9.341], [3.838, 4.153, 7.673], [7.539, 1.175, 5.968], [10.166, 4.235, 5.111], [7.511, 10.255, 2.447], [0.696, 3.055, 2.028], [6.038, 3.561, 9.07], [6.027, 8.693, 3.941], [2.276, 0.904, 4.079], [8.594, 5.022, 2.765], [0.224, 6.62, 5.866], [4.499, 3.474, 4.996], [0.555, 9.081, 4.255], [5.661, 4.306, 2.393], [4.219, 0.385, 9.113], [0.654, 6.42, 3.317], [4.042, 9.882, 2.551], [1.933, 5.336, 0.037], [9.087, 2.356, 3.667], [1.997, 6.288, 7.738], [8.052, 6.883, 5.662], [10.447, 7.709, 8.768], [6.608, 7.398, 7.797], [7.693, 3.948, 7.174], [8.718, 9.802, 4.627], [2.792, 5.651, 5.047], [7.712, 4.598, 0.235], [1.9, 3.108, 5.271], [6.128, 9.597, 6.304], [4.658, 0.621, 4.631], [6.191, 6.682, 1.169], [0.717, 8.813, 1.435], [5.627, 9.105, 0.79], [7.113, 3.705, 4.855], [1.595, 9.157, 6.52], [4.268, 8.303, 8.822], [9.456, 2.396, 7.691], [7.572, 1.384, 9.226], [4.268, 3.387, 0.244], [2.488, 1.157, 7.369], [2.784, 8.004, 3.388], [5.346, 5.759, 6.381], [3.295, 7.963, 0.954], [2.274, 2.642, 9.704], [6.168, 1.7, 3.2], [2.104, 9.445, 9.524], [5.063, 1.936, 7.069], [10.383, 6.372, 0.546], [0.113, 0.552, 2.643], [9.23, 5.377, 8.53], [10.423, 1.278, 5.587], [8.811, 7.545, 2.724]], "Ta": [[4.15, 4.816, 3.674], [4.347, 1.252, 2.692]]}}, "structure_relaxed_by_dft": {"cubic_cell_side_angstrom": 10.551, "positions_angstrom": {"Hf": [[1.288, 4.775, 6.186], [5.693, 4.711, 0.296], [1.92, 7.585, 5.144], [1.895, 9.868, 2.8], [3.965, 6.274, 7.776], [6.736, 0.002, 4.395], [9.921, 1.793, 1.036], [9.438, 6.137, 4.24], [1.605, 6.817, 1.596], [4.841, 7.91, 2.427], [3.435, 1.805, 5.694], [9.329, 9.458, 2.706], [8.433, 6.312, 1.087], [7.059, 0.25, 0.451], [7.209, 0.024, 7.639], [8.571, 7.156, 7.775], [0.091, 9.452, 9.792], [2.376, 3.556, 0.926], [8.18, 3.391, 9.041], [0.657, 1.937, 8.542], [6.006, 7.57, 5.677], [6.031, 7.757, 9.79], [5.799, 3.804, 6.601], [4.145, 2.475, 8.896], [3.128, 9.583, 7.768], [0.516, 5.704, 9.144], [7.433, 3.3, 2.881], [3.741, 9.937, 0.238], [10.249, 9.933, 6.059], [8.744, 2.783, 5.8], [0.599, 2.238, 3.924]], "O": [[0.516, 0.854, 10.289], [10.026, 3.142, 10.057], [0.038, 10.538, 8.056], [3.388, 2.935, 2.734], [2.634, 0.75, 1.344], [9.085, 10.106, 0.563], [0.88, 3.981, 7.926], [7.932, 2.085, 1.169], [8.023, 7.336, 9.901], [5.119, 6.406, 3.873], [5.182, 1.005, 0.935], [3.82, 7.9, 6.299], [4.915, 5.981, 9.532], [8.673, 9.21, 7.254], [3.011, 5.334, 2.224], [6.776, 9.613, 9.318], [3.804, 4.112, 7.627], [7.534, 1.167, 5.945], [10.154, 4.213, 5.075], [7.489, 10.23, 2.451], [0.691, 3.06, 2.017], [6.021, 3.57, 9.025], [6.003, 8.678, 3.924], [2.279, 0.901, 4.067], [8.586, 5.001, 2.756], [0.204, 6.597, 5.865], [4.497, 3.449, 4.984], [0.55, 9.06, 4.234], [5.648, 4.292, 2.39], [4.226, 0.373, 9.068], [0.68, 6.445, 3.348], [4.025, 9.861, 2.524], [1.929, 5.317, 0.035], [9.06, 2.343, 3.662], [1.981, 6.248, 7.709], [8.027, 6.867, 5.637], [10.427, 7.672, 8.736], [6.572, 7.368, 7.766], [7.697, 3.962, 7.145], [8.698, 9.771, 4.618], [2.793, 5.637, 5.025], [7.694, 4.576, 0.25], [1.915, 3.103, 5.25], [6.089, 9.571, 6.29], [4.651, 0.608, 4.617], [6.168, 6.656, 1.161], [0.711, 8.794, 1.42], [5.614, 9.076, 0.795], [7.094, 3.684, 4.846], [1.591, 9.136, 6.485], [4.249, 8.274, 8.803], [9.406, 2.355, 7.687], [7.52, 1.389, 9.22], [4.256, 3.367, 0.247], [2.479, 1.163, 7.362], [2.795, 7.994, 3.375], [5.332, 5.727, 6.366], [3.28, 7.947, 0.941], [2.264, 2.626, 9.676], [6.151, 1.696, 3.198], [2.099, 9.424, 9.489], [5.075, 1.907, 7.053], [10.355, 6.358, 0.556], [0.116, 0.56, 2.635], [9.184, 5.357, 8.525], [10.416, 1.286, 5.58], [8.788, 7.52, 2.721]], "Ta": [[4.136, 4.799, 3.677], [4.33, 1.247, 2.684]]}}, "run_times": ["melt and quench on the learned potential PET-MAD-S 1.6 (with VASP's single points, to correct its pressure), 6 runs (100 to 101 atoms): 3,128 to 9,384 s each on 4 vCPUs (AMD EPYC, Intel Xeon).", "r²SCAN+rVV10 relaxation in VASP, 6 runs (100 to 101 atoms): 362 to 1,089 s each on 16 vCPUs (AMD EPYC).", "r²SCAN response to a field in VASP, 4 runs (100 to 101 atoms): 879 to 1,934 s each on 16 vCPUs (AMD EPYC, Intel Xeon).", "r²SCAN+rVV10 force constants in VASP, 4 runs (100 to 101 atoms): 587 to 951 s each on 16 vCPUs (AMD EPYC, Intel Xeon).", "r²SCAN+rVV10 elastic constants in VASP, 6 runs (100 to 101 atoms): 887 to 1,395 s each on 16 vCPUs (AMD EPYC, Intel Xeon).", "HSE06 levels in VASP, 4 runs (100 to 101 atoms): 216 to 419 s each on 16 vCPUs (AMD EPYC, Intel Xeon).", "r²SCAN optical spectrum in VASP, 4 runs (100 to 101 atoms): 643 to 1,176 s each on 16 vCPUs (AMD EPYC, Intel Xeon)."]}